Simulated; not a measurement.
{"step": "Ni(tmeda)Cl2* + Al* → Ni(tmeda)Cl* + AlCl*", "abbreviations": {"tmeda": "tetramethylethylenediamine, C6H16N2"}, "face": "NiAl(110)", "about": "Part of a network of reactions for the thermal atomic layer deposition of NiAl on itself. The slab was cut from the crystal at rev-vdW-DF2's lattice (a = 2.881 Å), and is 6.2 Å thick, with its lowest 50% of atoms held and Al and Ni outermost. In rev-vdW-DF2 it had the lowest surface energy of 8 endings of 5 low-index faces that aren't polar, each in its smallest cell, at chemical potentials midway between those of the film's equilibria with its two neighbouring solids. In rev-vdW-DF2's tests of this slab with Cl, CO and an adatom, a finer k-mesh than the energies' moved an energy of adsorption by up to 0.02 eV (1.2%), a wider cell (where the site was the same) by 0.01 eV (1.1%), and more held layers by 0.04 eV (2.9%), where the percentages are of those energies' mean size.", "method": "Plane-wave PAW DFT in our DFT code. rev-vdW-DF2 made the structures and vibrations, from starts that learned potentials proposed, and r²SCAN+rVV10, optB88-vdW and RPBE are single points on those structures. optB88-vdW is close kin to rev-vdW-DF2, so their agreement shows little, and RPBE has no dispersion, so it binds large fragments too weakly. A star marks what is adsorbed. Each fragment is alone in its cell on a clean face, where a film that grows is crowded and rough. Energies are electronic, with no zero-point energy unless they say so. The slab is Al56Ni56, with its lowest 56 atoms held, in a cell of 1.64 nm² by 27.5 Å, with a dipole correction. Its k-mesh is 2×2 shifted for structures and 3×3 for energies, which are extrapolated from a Gaussian smearing of 0.2 eV. Each energy had a search for lower electronic states. rev-vdW-DF2's also tested for a magnet, and the other methods have spin only where it found one. Wavenumbers are with the slab held still, so by the reduced mass the stretch of a bond to one of its atoms is too low, by up to about half where that atom is much the lighter. Reactants and products are each at their lowest found, and apart, from runs that aren't among those timed here. For a metal complex that any cycle doses, a whole silane, H2, O2, O3 and N2O, that is only among the forms in which it lands from the gas. Atoms count as bonded within 1.22 times the sum of their covalent radii plus 0.1 Å, and hollows of different stacking aren't told apart.", "search": "The learned potential PET-MAD began 18 scans and 40 guesses with the bonds half made, and refined the lowest, which it also tried at 24 other places. Another learned potential climbed from 32 copies of the lowest tops. DFT tried 3 of the lowest paths, and a lower one may exist. Moves between sites and conformers are taken to be faster than the step. One calculator jumped between all these structures, which is the likely cause of any warning on its trajectory's energy.", "known_errors": ["Against 15 barriers of small molecules on Ru, Rh, Ir and NiAl, derived from measurements (three are those of functionals that match molecular beams, one of them RPBE), the mean absolute error was 0.41 eV (46% of the mean size) in rev-vdW-DF2, 0.50 (55%) in r²SCAN+rVV10, 0.35 (39%) in optB88-vdW and 0.16 (18%) in RPBE. On average rev-vdW-DF2 put the 7 from the gas 0.56 eV (77%) too low, the 5 splittings on the surface 0.29 eV (31%) too low and the 3 recombinations 0.28 eV (22%) too high. In rev-vdW-DF2, 29 differences between them of over 0.2 eV (0.87 on average) were 58% off, and 86% had the right sign. So rev-vdW-DF2 missed our pass mark (0.2 eV and 25%, with differences under 50% off and 85% right in sign). RPBE met it. Trends between faces are barely tested. No measured case had a halogen, a precursor or a large ligand, or was on Mo or a silicide.", "In all 26 whole reactions that were checked against tabulated enthalpies (of metal halides, carbonyls and RuO₄), all four methods put the way from the gaseous precursor to the film too far uphill, by a mean 1.6 to 1.9 eV a molecule (47% to 57% of the mean size). Their spread doesn't show this error, and how it's shared among the steps is unknown.", "A random 162 steps were searched again on PET-MAD alone, about three times as hard and from another seed. In rev-vdW-DF2 its top was over 0.1 eV lower (about 14% of a typical barrier) in 24, and that much higher in 11. Only 10 of the lower ones were converged saddles that lead to the products, and those were at most 0.5 eV lower.", "As a test of the program alone, VASP made r²SCAN+rVV10 single points on the same structures for 1099 steps of smaller fragments without spin. Its barriers differed from our DFT code's by a mean 0.004 eV (0.6% of their mean size), and by at most 0.03."], "outcome": "The top is a saddle that was converged on DFT's forces, with a negative curvature along its mode. DFT relaxations from its two sides gave the structures before and after it. Those could stop at 0.05 eV/Å, so either may be a shelf and no true minimum.", "top_above_the_reactants_eV": {"rev-vdW-DF2": 0.13, "r²SCAN+rVV10": 0.27, "optB88-vdW": 0.1, "RPBE": 0.02, "range": "0.25 eV, 192% of their mean size (0.17 eV without RPBE)"}, "reaction_energy_eV": {"rev-vdW-DF2": -2.05, "r²SCAN+rVV10": -1.9, "optB88-vdW": -1.98, "RPBE": -1.99, "range": "0.15 eV, 8% of their mean size (0.15 eV without RPBE)", "signs": "agree"}, "rates": {"about": "By transition-state theory, at kT/h over the highest in free energy of the top and the two sides, with no tunnelling, diffusion or count of equivalent paths. Where two fragments meet, a constant is per site, and is to be multiplied by both coverages. The adsorbate's atoms vibrate harmonically on a rigid slab, with imaginary modes and those under 50 cm⁻¹ raised to that, which understates the entropy of what is loosely bound.", "°C": [200, 300, 400], "forward": {"rev-vdW-DF2_zero_point_change_to_the_top_eV": -0.01, "rev-vdW-DF2_prefactor_over_the_top_at_300_°C_per_s": "3.7e+12", "log10_rate_constant_per_s": {"rev-vdW-DF2": [11.3, 11.5, 11.7], "r²SCAN+rVV10": [9.8, 10.3, 10.7], "optB88-vdW": [11.5, 11.7, 11.9], "RPBE": [12.5, 12.5, 12.5], "range": [2.7, 2.2, 1.8], "range_without_RPBE": [1.7, 1.4, 1.2]}}, "backward": {"rev-vdW-DF2_zero_point_change_to_the_top_eV": -0.02, "rev-vdW-DF2_prefactor_over_the_top_at_300_°C_per_s": "8.1e+12", "log10_rate_constant_per_s": {"rev-vdW-DF2": [-10.1, -6.0, -3.2], "r²SCAN+rVV10": [-10.0, -5.9, -3.1], "optB88-vdW": [-9.1, -5.3, -2.5], "RPBE": [-8.3, -4.6, -1.9], "range": [1.8, 1.4, 1.3], "range_without_RPBE": [1.0, 0.7, 0.7]}}}, "in_rev-vdW-DF2": {"apart": {"Ni(tmeda)Cl2*": "Cl to 1 Al and 1 Ni; Cl to 1 Al", "Al*": "Al to 2 Al and 2 Ni", "AlCl*": "Al to 2 Al and 2 Ni", "Ni(tmeda)Cl*": "Ni to 2 Al and 2 Ni; N to 1 Al; Cl to 1 Ni"}, "along_the_path": {"before": {"eV_against_the_top_on_the_structures_mesh": -0.09, "parting_Ni1–Cl27_Å": 2.26, "forming_Cl27–Al28_Å": 3.43, "bonded": "Cl to 1 Al (×2); Al to 2 Al and 2 Ni"}, "top": {"eV_against_the_top_on_the_structures_mesh": 0.0, "parting_Ni1–Cl27_Å": 2.33, "forming_Cl27–Al28_Å": 2.71, "bonded": "Cl to 1 Al (×2); Al to 2 Al and 2 Ni"}, "after": {"eV_against_the_top_on_the_structures_mesh": -2.0, "parting_Ni1–Cl27_Å": 5.65, "forming_Cl27–Al28_Å": 2.12, "bonded": "Ni to 2 Al and 2 Ni; Cl to 1 Ni; Al to 2 Al and 2 Ni"}}, "at_the_top": {"bonds_to_the_slab_Å": {"Cl26–Al(s)": [2.37], "Cl27–Al(s)": [2.7], "Al28–Ni(s)": [2.33, 2.45], "Al28–Al(s)": [2.77, 2.88]}, "own_bonds_Å": {"Ni1–N6": 2.1, "C2–N6": 1.48, "N6–C7": 1.48, "N6–C11": 1.48, "C11–C14": 1.51, "Ni1–N17": 2.05, "C14–N17": 1.48, "N17–C18": 1.48, "N17–C22": 1.48, "Ni1–Cl26": 2.26, "Ni1–Cl27": 2.33, "Cl27–Al28": 2.71}, "bader_charge_e": 0.19, "bader_charges_e": {"Ni1": 0.64, "C2": 0.28, "N6": -0.93, "C7": 0.3, "C11": 0.31, "C14": 0.31, "N17": -0.93, "C18": 0.3, "C22": 0.28, "Cl26": -0.72, "Cl27": -0.74, "Al28": 0.82}, "work_function_eV": {"clean": 4.87, "with_it": 3.37}, "d_band_centre_of_the_bonded_atoms_when_clean_eV": -1.54, "moment_of_the_cell_μB": 0.75, "largest_move_of_a_slab_atom_Å": 0.19, "wavenumbers_cm-1": "78i 35 46 52 55 69 73 90 127 133 143 146 157 157 174 198 206 215 233 239 244 264 270 278 286 294 373 392 430 443 461 473 584 759 785 925 935 981 992 998 1028 1044 1076 1078 1106 1143 1167 1193 1222 1227 1265 1267 1334 1366 1383 1386 1408 1415 1417 1419 1427 1434 1442 1443 1444 1446 1455 1463 2886 2893 2894 2897 2899 2914 2976 2992 2997 2999 3003 3015 3031 3054 3056 3057", "structure_Å": "Ni1 0.00 0.00 3.41; C2 -2.92 0.36 3.42; H3 -2.73 1.29 2.86; H4 -3.90 0.44 3.92; H5 -2.95 -0.47 2.70; N6 -1.85 0.13 4.40; C7 -2.17 -1.09 5.18; H8 -2.31 -1.93 4.50; H9 -1.35 -1.32 5.87; H10 -3.11 -0.93 5.76; C11 -1.73 1.29 5.32; H12 -2.73 1.69 5.56; H13 -1.28 0.94 6.26; C14 -0.87 2.36 4.68; H15 -0.73 3.21 5.38; H16 -1.34 2.75 3.77; N17 0.45 1.79 4.30; C18 1.28 1.52 5.49; H19 2.26 1.15 5.15; H20 1.42 2.45 6.07; H21 0.82 0.76 6.12; C22 1.15 2.78 3.45; H23 2.13 2.38 3.15; H24 1.29 3.73 4.00; H25 0.57 2.97 2.54; Cl26 -0.53 -2.01 2.52; Cl27 2.22 -0.28 2.75; Al28 4.74 -0.34 1.75; Al(s) -0.83 -1.92 0.17; Al(s) 1.57 -0.23 0.13; Al(s) 3.84 1.50 -0.11; Al(s) 6.27 -1.99 -0.04; Ni(s) 6.17 0.55 -0.03; Ni(s) 3.88 -1.15 -0.25"}}, "notes": ["Ni(tmeda)Cl2* is taken as it lands from the gas, with no full bond from its Ni to the slab. A form with one may be much lower, and may be the one in which it lands on another face.", "Whatever has over nine atoms other than H is in a wider cell than the rest. Each energy is taken against its own cell's clean slab."], "run_times": ["a search for a fragment's poses with the learned potential PET-MAD (139 atoms): 612 s on 16 vCPUs (AMD EPYC).", "a search for a step's saddles with the learned potential PET-MAD (140 atoms): 3,787 s on 16 vCPUs (Intel Xeon).", "rev-vdW-DF2 search for a saddle and its ends in our DFT code, with the learned potential PET-MAD choosing the steps, 2 runs (140 atoms): 4,038 to 14,880 s each on 16 vCPUs (Intel Xeon).", "rev-vdW-DF2 relaxation of a slab in our DFT code (112 atoms): 39 s on 16 vCPUs (AMD EPYC).", "rev-vdW-DF2 single point on a slab in our DFT code, with a search for lower electronic states, 2 runs (112 atoms): 33 to 406 s each on 16 vCPUs (AMD EPYC).", "r²SCAN+rVV10 single point on a slab in our DFT code, with a search for lower electronic states (112 atoms): 213 s on 16 vCPUs (AMD EPYC).", "optB88-vdW single point on a slab in our DFT code, with a search for lower electronic states (112 atoms): 73 s on 16 vCPUs (AMD EPYC).", "RPBE single point on a slab in our DFT code, with a search for lower electronic states (112 atoms): 48 s on 16 vCPUs (AMD EPYC).", "searches for saddles and their ends with a learned potential, and not DFT (140 atoms): 33 s on one shared H100.", "rev-vdW-DF2 single point on a slab in our DFT code, with a search for lower electronic states (140 atoms): 264 s on 32 vCPUs (Intel Xeon).", "r²SCAN+rVV10 single point on a slab in our DFT code, with a search for lower electronic states (140 atoms): 449 s on 32 vCPUs (Intel Xeon).", "optB88-vdW single point on a slab in our DFT code, with a search for lower electronic states (140 atoms): 270 s on 32 vCPUs (Intel Xeon).", "RPBE single point on a slab in our DFT code, with a search for lower electronic states (140 atoms): 214 s on 32 vCPUs (Intel Xeon).", "rev-vdW-DF2 force constants of an adsorbate by finite differences in our DFT code, 5 runs (140 atoms): 1,733 to 4,216 s each on 16 vCPUs (AMD EPYC, Intel Xeon)."]}